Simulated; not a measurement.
{"formula": "Cs2CoO3", "space_group": "Cmce", "property": "magnetic ordering temperature, exchange couplings and magnons", "method": {"name": "r²SCAN linear response, with a classical Monte Carlo", "program": "The DFT code and UppASD 6.0.2"}, "notes": ["The spins are turned slightly, with all the electrons free to relax, and the energy is mapped on E = −Σ J e·e over pairs of unit vectors, so a positive J favours parallel spins.", "The magnons are from linear spin-wave theory without anisotropy.", "The response leaves out the U with which the crystal was relaxed.", "The Curie–Weiss temperature is much rougher than an ordering temperature, and can have the wrong sign where couplings compete.", "A coupling's neighbours are the number of such pairs that an atom of its first site has, on average.", "With the same couplings, quantum spins S would have mean-field and Curie–Weiss temperatures (S + 1)/S times as large as these classical ones.", "An element's sites are numbered as they come in the structure.", "The remaining notes are on the crystal's structure and ground state.", "In our tests on oxides, the gap in r²SCAN with a U missed measured ones by 0.5 eV on average, and was about as often too wide as too narrow.", "r²SCAN+U can choose the wrong magnetic order, or give one to a crystal that really has none."], "caution": "Some of these results are doubtful; see the notes after them.", "values": {"neel_temperature_K": null, "mean_field_temperature_K": 965, "curie_weiss_temperature_K": -992, "model_keeps_the_order": true, "magnon_bandwidth_meV": 108, "fastest_magnon_speed_km_per_s": 49, "slowest_magnon_speed_km_per_s": 3.3, "mean_spins_with_what_they_induce_μB": {"Co": 4.56}, "chief_couplings": [{"pair": "Co–Co", "distance_Å": 3.63, "neighbours": 2, "spins": "opposed", "J_meV": -126.2}, {"pair": "Co–Co", "distance_Å": 5.71, "neighbours": 2, "spins": "parallel", "J_meV": 0.13}, {"pair": "Co–Co", "distance_Å": 5.99, "neighbours": 2, "spins": "parallel", "J_meV": -2.0}, {"pair": "Co–Co", "distance_Å": 7.74, "neighbours": 1, "spins": "opposed", "J_meV": -0.35}]}, "structure": {"cell": {"a": 5.995, "b": 12.58, "c": 13.794}, "sites": [["Cs", "8f", 0, 0.0562, 0.1395], ["Cs", "8f", 0, 0.1377, 0.574], ["Co", "8f", 0, 0.2396, 0.3239], ["O", "8e", 0.25, 0.2659, 0.25], ["O", "8f", 0, 0.1044, 0.3563], ["O", "8f", 0, 0.1767, 0.9252]], "relaxed_in": "r²SCAN+U (U = 2.3 eV on Co)", "starting_structure": "a calculated one from the Materials Project"}, "ground_state": {"method": "r²SCAN+U", "program": "dft", "energy_above_hull_meV_per_atom": 0, "magnetic_order": "antiferromagnetic"}, "notes_on_the_results": {"notes": ["In this calculation it is an insulator. The moments on O2 (0.56 μB) and O3 (0.57 μB) count as induced, and not as spins. Induced moments are by Hirshfeld's partitioning.", "All of one atom's couplings add up to: Co +249 meV. In such a sum each counts as positive where it favours this order. The model fades them out between 7 and 14 Å, and each sum is of the faded ones, though the chief couplings are given whole. In the model, parallel spins lie 253 meV per spin above this order, with the structure held.", "In the model this order is stable against every small turn, so no spiral, canting or other order lies lower.", "In a classical Monte Carlo (UppASD) it orders at 67 K, against 965 K in mean field. Its couplings of over a twentieth of the strongest join the spins only into chains. The Monte Carlo's figure then rests on what little holds the order together, and on the shape of the sample that was simulated, so it isn't given as a value. Whether and where the real crystal orders would also depend on quantum fluctuations and on the anisotropy, which is left out.", "The response is on a k-mesh of 45 points, with a smearing of 0.05 eV."]}, "run_times": {"this_property": ["r²SCAN single point (48 atoms, 16 k-points, spin-polarised, light settings): 17 s on 16 vCPUs (AMD EPYC).", "r²SCAN single point with exchange couplings (48 atoms, 45 k-points, spin-polarised): 16 min on 16 vCPUs (Intel Xeon).", "UppASD, classical Heisenberg Monte Carlo temperature scan with the model's ground state and spin waves (8 spins and 360 couplings per cell, supercells of some thousands of spins): 3.9 min on 2 vCPUs (AMD EPYC).", "Together these used 4.5 vCPU-hours."]}}